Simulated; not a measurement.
{"formula": "KCdPuBr6", "space_group": "P-31c", "property": "relaxed structure and formation energy", "method": {"name": "r²SCAN+U (U = 1 eV on Pu)", "program": "dft", "known_error": "On 18 oxides and halides of Np and Pu in our tests, each left out of the fit of its elements' energies, it missed measured formation enthalpies by 0.04 eV per atom on average, but, partly against estimated enthalpies, it put some halides 0.05 to 0.27 too low."}, "notes": ["A learned potential took the relaxation's first steps, and DFT finished it. No distortion of lower symmetry was looked for, except any that an order of spins or orbitals brings, so the crystal may be unstable against one.", "The values with spin–orbit coupling rest on a further run, with no atom moved and the spins started along c. All the others leave it out.", "The hull is built from a list of measured and predicted phases of these elements, in the same method. Most of those were relaxed by a learned potential and then loosely by DFT, which in a few left the potential's cell as it was.", "The energies of the metals with a U, and of O₂, F₂ and Cl₂, each have a shift that is fitted to measured formation enthalpies.", "The density takes Pu's mass number as 244.", "The formation energy is relative to bcc K, hcp Cd, Pu's fitted energy and solid Br₂.", "Our list of phases has no other structure of this formula, so none was compared.", "The moments on plutonium are the spins alone, without the orbital moment, which opposes the spin and is usually as large or larger. The real moments on plutonium, and their order, may be quite different, or they may vanish. With five 5f electrons plutonium's real moment is about 1 μB at most, and with six it is zero, so a larger spin here doesn't mean a larger real moment.", "Plutonium has no stable isotope, so this crystal is radioactive.", "The formation energy isn't corrected for spin–orbit coupling.", "In our tests on NpO₂ and PuO₂, the gap in r²SCAN+U was 0.9 to 1.4 eV too narrow (against the measured gaps in McCleskey et al., J. Appl. Phys. 113, 013515, 2013).", "With spin–orbit coupling a gap in r²SCAN+U is usually too narrow, so it needn't be nearer the real one than the gap without.", "r²SCAN+U can choose the wrong magnetic order, or give one to a crystal that really has none."], "caution": "Some of these results are doubtful; see the notes after them.", "values": {"formation_energy_eV_per_atom": -1.679, "energy_above_hull_meV_per_atom": 23, "band_gap_eV": 1.99, "gap_is_direct": true, "least_direct_gap_eV": 1.99, "density_g_per_cm3": 4.39, "volume_Å3_per_atom": 36.77, "magnetic_order": "ferromagnetic", "kind_of_order_is_decided_in_this_method": false, "net_moment_μB_per_formula_unit": 5.0, "band_gap_with_spin_orbit_eV": 1.84, "dimensions_of_bonding": 3, "is_polar": false, "nearest_neighbours_Å": {"Cd–Br": 2.79, "Pu–Br": 2.89, "K–Br": 3.3}, "neighbours": {"K": "6 Br at 3.30 Å [KBr₆ octahedron]", "Cd": "6 Br at 2.79 Å [CdBr₆ octahedron, angles 86 to 95°]", "Pu": "6 Br at 2.89 Å [PuBr₆ octahedron, angles 82 to 95°]", "Br": "1 Cd at 2.79 Å, 1 Pu at 2.89 Å and 1 K at 3.30 Å"}, "lowest_mixture_of_other_formulas": [{"formula": "K2PuBr5", "space_group": "Pnma", "share_of_atoms": 0.444, "formation_energy_eV_per_atom": -2.038, "structure_is_by_analogy": true}, {"formula": "CdBr2", "space_group": "P6_3mc", "share_of_atoms": 0.333, "formation_energy_eV_per_atom": -1.066, "structure_is_from": "the Materials Project"}, {"formula": "PuBr3", "space_group": "C2/m", "share_of_atoms": 0.222, "formation_energy_eV_per_atom": -1.983, "structure_is_from": "the Materials Project"}], "energy_above_that_mixture_meV_per_atom": 23}, "structure": {"cell": {"a": 7.335, "c": 14.202}, "sites": [["K", "2b", 0, 0, 0], ["Cd", "2c", "1/3", "2/3", 0.25], ["Pu", "2d", "2/3", "1/3", 0.25], ["Br", "12i", 0.0106, 0.3705, 0.1359]], "relaxed_in": "r²SCAN+U (U = 1 eV on Pu)", "before_relaxation": {"source": "a calculated one from the Alexandria database", "space_group": "P-31c", "cell": {"a": 7.419, "c": 14.396}, "sites": [["K", "2b", 0, 0, 0], ["Cd", "2c", "1/3", "2/3", 0.25], ["Pu", "2d", "2/3", "1/3", 0.25], ["Br", "12i", 0.0069, 0.372, 0.1374]]}}, "notes_on_the_results": {"notes": ["Through its 6 Br, Cd shares edges with 3 Pu. Through its 6 Br, Pu shares edges with 3 Cd. That count leaves out K.", "The magnetic order is undecided, since the lowest states are too close to rank with confidence. The spins lie 7.3 Å or more apart and hardly couple, so they would be paramagnetic at all but the lowest temperatures.", "An order of the f orbitals strains the crystal by up to 0.2% and shifts atoms by up to 0.02 Å, which is averaged out in the structure that is given.", "Occupations of the f shells' natural orbitals, out of 1 for each spin, with U = 1 eV on Pu: Pu, majority 1.00 × 2, 0.99 × 3, 0.08, 0.07 and minority 0.04 × 2, 0.03, 0.01 × 3, 0.00. These 5f orbitals are found without spin–orbit coupling, which would mix them, so the real states are combinations of them.", "The electrons with a U may settle in several states, and this is the lowest that a search found in this cell. The orbitals with a U have less symmetry than the starting structure, and the atoms were free to follow.", "The band gap is direct, at M. Both edges of the gap belong to the majority spin. The valence bands are as high at Γ, to within 0.01 eV."]}, "run_times": {"relaxation_and_ground_state": ["The learned potential PET-OMat, first guess at the structure, which DFT may not use (18 atoms): 7 s on 4 vCPUs (AMD EPYC).", "r²SCAN+U single point, 14 runs (18 atoms, spin-polarised): from 38 s (8 k-points, light settings) to 18 min (18 k-points) on 4 vCPUs (Intel Xeon), summing to 64 min.", "r²SCAN+U single point, 9 runs (spin-polarised, light settings): from 22 s (18 atoms, 24 k-points) to 63 s (36 atoms, 12 k-points) on 16 vCPUs (Intel Xeon), summing to 6.2 min.", "r²SCAN+U search for the lowest filling of the orbitals, 3 runs (18 atoms, 4 k-points, spin-polarised, light settings): 48 s to 7.9 min each on 4 vCPUs (Intel Xeon), summing to 14 min.", "r²SCAN+U relaxation, 5 runs (18 atoms, spin-polarised): from 65 s (18 k-points, 3 steps) to 9.2 min (16 k-points, 8 steps) on 16 vCPUs, summing to 22 min.", "r²SCAN+U single point with band energies, 3 runs (18 atoms, spin-polarised): from 29 s (8 k-points, bands at 14 k-points) to 2.1 min (60 k-points, bands at 32 k-points) on 16 vCPUs (Intel Xeon), summing to 4.6 min.", "r²SCAN+U+SOC single point with band energies (18 atoms, 8 k-points, bands at 14 k-points): 4.4 min on 16 vCPUs (Intel Xeon).", "r²SCAN+U+SOC single point with band energies (18 atoms, 8 k-points, with a search for the band edges over many further k-points): 31 min on 32 vCPUs (Intel Xeon).", "Together these used 32 vCPU-hours."]}}